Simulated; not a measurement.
{"formula": "LiCr3O8", "space_group": "C2/m", "property": "orbital make-up of the electronic states", "method": {"name": "r²SCAN+U (U = 1 eV on Cr), with Löwdin's projections of the states", "program": "our DFT code", "known_error": "In our tests on eleven compounds of Cr to Ni, VASP's U, which acts on other orbitals than our DFT code's, gave the d states 1 to 9 points more of the valence edge, in one made the lowest empty state another band's, and moved the d states' centre up by up to 0.4 eV and the anion's p down by up to 0.6 in the five where those were compared, while another choice of orbitals often changes a share by 10 to 60% of itself."}, "notes": ["Our DFT code projects the states on free atoms' orbitals, made orthogonal by Löwdin's method, and our own script averages over energy, so counts and shares are approximate.", "A shell's centre is the mean energy of the middle 80% of its filled states, over all its element's atoms, and its marks are the means around their 10% and 90% points. Its count includes its share of the bonds, so a formally empty shell has one too.", "What a shell has below the lowest energy that is counted, as in the 2s bands of N, O and F, is left out, so its count can be short.", "Energies are from the valence-band top, and states are counted down to −12 eV. A shell may have gaps between its marks, so its centre is a mean and needn't be a level. Weight in a distant band can pull a mark far out, and the centre too.", "The U lowers the filled states of the shell that it acts on and raises the empty ones, so these figures depend on its size.", "The shares of the highest filled and the lowest empty state are means over any states that are degenerate with them. Those within 0.3 eV can differ, since a flatter band nearby can outweigh that state.", "The rest of the states lies in shells that aren't named, such as most elements' outer s, or in no orbital, as between the atoms. Most metals' empty p shells aren't projected on, so their neighbours' counts and shares take in part of that weight.", "The remaining notes are on the crystal's structure and ground state.", "In our tests on oxides, the gap in r²SCAN with a U missed measured ones by 0.5 eV on average, and was about as often too wide as too narrow.", "r²SCAN+U can choose the wrong magnetic order, or give one to a crystal that really has none."], "values": {"filled_shells": {"Cr 3d": {"electrons_per_atom": 3.9, "centre_eV": -3.76, "lower_mark_eV": -5.3, "upper_mark_eV": -0.4}, "O 2p": {"electrons_per_atom": 4.7, "centre_eV": -3.0, "lower_mark_eV": -5.1, "upper_mark_eV": -1.1}}, "shares_within_0.3_eV_of_the_valence_band_top_percent": {"Cr 3d": 55, "O 2p": 42, "the rest": 3}, "shares_within_0.3_eV_of_the_conduction_band_bottom_percent": {"Cr 3d": 63, "O 2p": 30, "the rest": 7}, "shares_of_the_highest_filled_state_percent": {"Cr 3d": 50, "O 2p": 48, "the rest": 2}, "shares_of_the_lowest_empty_state_percent": {"Cr 3d": 65, "O 2p": 29, "the rest": 7}}, "structure": {"cell": {"a": 8.289, "b": 5.452, "c": 6.216, "beta": 91.16}, "sites": [["Li", "2a", 0, 0, 0], ["Cr", "2c", 0, 0, 0.5], ["Cr", "4i", 0.3567, 0, 0.2573], ["O", "4i", 0.2319, 0, 0.4574], ["O", "4i", 0.2575, 0, 0.0375], ["O", "8j", 0.0274, 0.2461, 0.7302]], "relaxed_in": "r²SCAN+U (U = 1 eV on Cr)", "starting_structure": "a calculated one from the Alexandria database"}, "ground_state": {"method": "r²SCAN+U", "program": "our DFT code", "energy_above_hull_meV_per_atom": 0, "magnetic_order": "antiferromagnetic"}, "run_times": {"this_property": ["Our DFT code, r²SCAN+U single point with density of states (24 atoms, 96 k-points, 768-point k-mesh for the density of states, spin-polarised): 3.8 min on 16 vCPUs (Intel Xeon)."]}}